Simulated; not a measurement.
{"formula": "Sm2(C4O4)3·4H2O", "space_group": "P2_1/c", "property": "one free layer's structure and bands, and the energy to peel it off the crystal", "method": {"name": "r²SCAN+rVV10, with HSE06 for the gap that is marked so", "program": "our DFT code", "known_error": "In our tests its exfoliation energies lay within the wide scatter of measurements for three crystals and 35% under the one measurement for a fourth, the gaps of 11 monolayers were on average a fifth narrower than tunnelling spectra give on a substrate (which itself narrows them), and the ionisation energies of three dichalcogenides were within 0.15 eV of the usual values on a substrate, so that with the narrow gaps their affinities came out 0.4 to 0.6 eV too large, while wide-gap BN's ionisation energy was 1.5 eV too small. Those tests were all without HSE06."}, "notes": ["The layers touch through hydrogen atoms and may be held by hydrogen bonds, which hold none of the crystals in our tests.", "Here k is in the reciprocal vectors of the layer's cell.", "The band edges leave out the 4f levels of Sm, which may really lie in the gap and set the ionisation energy or the affinity.", "The layer's values leave out spin–orbit coupling.", "The shortest contact between the crystal's layers is H–O.", "The layer was relaxed with about 14 Å of vacuum between its images, keeping its symmetry, and wasn't tested for distortions or unstable vibrations. Its cell is converged to about 0.3% by its stress, with any steps made between relaxations in fixed cells.", "The space group and the ground state are the bulk crystal's, as are the sizes of the errors in the later notes, though their warnings about the method hold for the layer too.", "The remaining notes are on the crystal's structure and ground state.", "Sm is calculated as trivalent, with its 4f electrons held in the core, so their moment and levels are left out. Its PAW file is pslibrary's, regenerated with an added f projector that was set by agreement with VASP.", "Sm's empty 4f level may really lie below the conduction band, and narrow the gap.", "The gap in r²SCAN+rVV10 is usually too narrow, unless a real 4f level lies inside it."], "caution": "Some of these results are doubtful; see the notes after them.", "structure": {"free_layer": {"layer_group_in_its_standard_setting": "p-1", "cell": {"a": 6.652, "b": 7.391, "gamma": 105.63}, "columns": ["element", "x", "y", "height_Å"], "atoms": [["Sm", 0.5666, 0.8124, -1.451], ["Sm", 0.4334, 0.1876, 1.451], ["H", 0.7636, 0.6519, -3.909], ["H", 0.948, 0.7039, -2.891], ["H", 0.9582, 0.0585, -2.247], ["H", 0.0372, 0.9517, -1.129], ["H", 0.9628, 0.0482, 1.129], ["H", 0.0418, 0.9415, 2.247], ["H", 0.0519, 0.296, 2.891], ["H", 0.2364, 0.3481, 3.909], ["C", 0.5709, 0.3414, -3.83], ["C", 0.5649, 0.1579, -3.188], ["C", 0.462, 0.3865, -2.611], ["C", 0.4798, 0.2143, -1.99], ["C", 0.0882, 0.6149, -0.524], ["C", 0.8694, 0.5483, -0.135], ["C", 0.1306, 0.4517, 0.135], ["C", 0.9118, 0.3851, 0.524], ["C", 0.5202, 0.7857, 1.99], ["C", 0.538, 0.6135, 2.611], ["C", 0.4351, 0.8421, 3.188], ["C", 0.4291, 0.6586, 3.83], ["O", 0.6513, 0.434, -4.793], ["O", 0.6193, 0.0103, -3.387], ["O", 0.8172, 0.7288, -3.117], ["O", 0.3955, 0.5253, -2.336], ["O", 0.9352, 0.0225, -1.317], ["O", 0.189, 0.7574, -1.161], ["O", 0.4587, 0.1228, -0.88], ["O", 0.7144, 0.6083, -0.313], ["O", 0.2856, 0.3917, 0.313], ["O", 0.5413, 0.8772, 0.88], ["O", 0.811, 0.2426, 1.161], ["O", 0.0648, 0.9775, 1.317], ["O", 0.6045, 0.4747, 2.336], ["O", 0.1828, 0.2712, 3.117], ["O", 0.3807, 0.9897, 3.387], ["O", 0.3487, 0.566, 4.793]], "relaxed_in": "r²SCAN+rVV10"}, "bulk_crystal": {"cell": {"a": 6.959, "b": 16.458, "c": 6.883, "beta": 102.66}, "sites": [["Sm", "4e", 0.2413, 0.0804, 0.487], ["H", "4e", 0.0787, 0.0854, 0.0421], ["H", "4e", 0.0956, 0.613, 0.3563], ["H", "4e", 0.2761, 0.2161, 0.1843], ["H", "4e", 0.4862, 0.1768, 0.2239], ["C", "4e", 0.0644, 0.7037, 0.9177], ["C", "4e", 0.1706, 0.6287, 0.918], ["C", "4e", 0.2282, 0.749, 0.865], ["C", "4e", 0.3325, 0.6711, 0.8575], ["C", "4e", 0.3756, 0.0344, 0.9399], ["C", "4e", 0.4768, 0.009, 0.1396], ["O", "4e", 0.0236, 0.0786, 0.1603], ["O", "4e", 0.0989, 0.215, 0.5364], ["O", "4e", 0.1199, 0.5592, 0.9686], ["O", "4e", 0.2284, 0.0737, 0.8517], ["O", "4e", 0.2755, 0.6791, 0.3456], ["O", "4e", 0.3599, 0.1753, 0.2643], ["O", "4e", 0.4664, 0.015, 0.3187], ["O", "4e", 0.4954, 0.6546, 0.8218]], "relaxed_in": "r²SCAN+rVV10", "starting_structure": "a measured one from the Crystallography Open Database"}}, "values": {"exfoliation_energy_meV_per_Å2": null, "exfoliation_energy_without_relaxing_the_layer_meV_per_Å2": 91.7, "layer_band_gap_eV": null, "layer_spacing_in_the_crystal_Å": 8.23, "shortest_contact_between_layers_Å": 1.67}, "ground_state": {"method": "r²SCAN+rVV10", "program": "our DFT code", "energy_above_hull_meV_per_atom": 237, "magnetic_order_without_4f_moments": "none"}, "notes_on_the_results": {"notes": ["As the free layer relaxes it breaks or forms bonds (O–Sm goes from 2.68 to 3.63 Å), so it's no longer the crystal's layer. So the relaxed layer's figures are unreliable, and none is given as a value. Its structure is given as its runs left it.", "The layer changes its shape when it's freed, with atoms moving by up to 2.1 Å.", "The layer's gap comes out indirect, with its valence top at Γ and its conduction bottom at k = (0, 0.5), but by under 0.1 eV, too little for the method to settle.", "In HSE06, by our DFT code, at the same positions and without spin–orbit coupling, the layer's gap is 3.95 eV, direct or nearly so. The crystal's gap in HSE06 is 4.02 eV."]}, "run_times": {"this_property": ["Our DFT code, r²SCAN+rVV10 single point, 5 runs: from 6 s (38 atoms, 12 k-points, cell with vacuum) to 42 s (76 atoms, 32 k-points) on 16 vCPUs, summing to 2.3 min.", "Our DFT code, r²SCAN+rVV10 relaxation in a fixed cell, 11 runs (38 atoms, 16 k-points, cell with vacuum): from 18 s (11 steps) to 2.2 min (16 steps) on 16 vCPUs, summing to 9.8 min.", "Our DFT code, r²SCAN+rVV10 single point with band energies, 3 runs (38 atoms, 12 k-points, cell with vacuum): from 13 s (bands at 30 k-points) to 20 s (bands at 72 k-points) on 16 vCPUs (AMD EPYC), summing to 50 s.", "Our DFT code, HSE06 single point with band energies, 2 runs: 9.2 min (38 atoms, 9 k-points, bands at 4 k-points, cell with vacuum) and 9.7 min (76 atoms, 10 k-points, bands at 5 k-points) on 32 vCPUs (Intel Xeon).", "Together these used 14 vCPU-hours."]}}